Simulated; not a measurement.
{"formula": "InAl2F9", "space_group": "P321", "property": "band gap under pressure", "method": {"name": "r²SCAN, from cells of slightly less and more volume with the shape and atoms relaxed, at 0 K", "program": "dft", "known_error": "In our tests of r²SCAN on nine mostly stiff crystals without moments, the gap's dE/d ln V was on average 1.0 eV from the measured one and its dE/dP 7 meV per GPa, though a soft crystal's error per GPa can be many times that."}, "notes": ["The remaining notes are on the crystal's structure and ground state.", "The gap of a halide in r²SCAN is typically 25 to 35% too narrow, by our tests."], "caution": "Some of these results are doubtful; see the notes after them.", "values": {"gap_slope_with_pressure_meV_per_GPa": -11.7, "gap_slope_with_log_volume_eV": 0.17, "least_direct_gap_slope_with_log_volume_eV": 0.79, "hydrostatic_bulk_modulus_GPa": 14.5}, "structure": {"cell": {"a": 5, "c": 6.775}, "sites": [["In", "1a", 0, 0, 0], ["Al", "2d", "1/3", "2/3", 0.351], ["F", "3f", 0.5864, 0, 0.5], ["F", "6g", 0.0761, 0.352, 0.1933]], "relaxed_in": "r²SCAN", "starting_structure": "a calculated one, made by putting other elements into a structure from the Materials Project or the Crystallography Open Database and relaxing it with the learned potential PET-OMat"}, "ground_state": {"method": "r²SCAN", "program": "dft", "energy_above_hull_meV_per_atom": 28, "band_gap_eV": 6.34, "magnetic_order": "none"}, "notes_on_the_results": {"notes": ["With 2% less and more volume (steps of 0.02 in ln V), and the shape and atoms relaxed, the pressure changes by +0.33 and −0.25 GPa, which is a bulk modulus of 14.5 GPa. Each 1% of volume changes a by 0.57% and c by −0.13%.", "The r²SCAN gap changes by −1 meV when squeezed and by +5 meV when stretched, so dE/d ln V is 0.17 eV and dE/dP is −11.7 meV per GPa. The two sides differ, so that slope is rough.", "The least direct gap changes by −14 meV when squeezed and by +18 meV when stretched, so its dE/d ln V is 0.79 eV and its dE/dP is −54.3 meV per GPa.", "Its elastic constants give a hydrostatic bulk modulus of 13.6 GPa instead, so the modulus and any slopes are rough.", "A slope of under 1 eV in the volume is within the method's error, so even its sign is unsure."]}, "run_times": {"this_property": ["r²SCAN relaxation in a fixed cell, 5 runs (12 atoms, 288 k-points): from 7 s (2 steps) to 12 s (4 steps) on 16 vCPUs (AMD EPYC), summing to 46 s.", "r²SCAN single point with band energies, 3 runs (12 atoms, bands at 26 k-points): from 8 s to 9 s (both of those: 100 k-points) on 4 vCPUs (AMD EPYC), summing to 25 s.", "Together these used 14 vCPU-minutes."]}}